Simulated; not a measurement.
{"formula": "Ba3Fe2PtO9", "space_group": "P6_3mc", "property": "refractive index and optical absorption", "method": {"name": "r²SCAN+U by independent particles, moved to HSE06's gap, without excitons, local fields, phonons or spin–orbit coupling", "program": "dft", "known_error": "In our test on PbTe, whose gap spin–orbit coupling nearly closes, this method falsely made it a solar cell of 28% efficiency."}, "notes": ["Spin–orbit coupling, which is left out, may change the gap and this spectrum.", "The onsets share the error of HSE06's gap. In our tests on 44 magnetic insulators of 3d metals, HSE06 missed the measured gap, mostly an edge of absorption, by 0.7 eV on average, and was usually too wide.", "The remaining notes are on the crystal's structure and ground state.", "The ground state's band edges weren't searched for again with spin–orbit coupling, so its gap with that may be too wide. The ground state's two gaps alone don't show whether spin–orbit coupling has inverted the bands.", "In our tests on oxides, the gap in r²SCAN with a U missed measured ones by 0.5 eV on average, and was about as often too wide as too narrow.", "r²SCAN+U can choose the wrong magnetic order, or give one to a crystal that really has none."], "caution": "Some of these results are doubtful; see the notes after them.", "structure": {"cell": {"a": 5.699, "c": 14.095}, "sites": [["Ba", "2a", 0, 0, 0], ["Ba", "2b", "1/3", "2/3", 0.1617], ["Ba", "2b", "1/3", "2/3", 0.8377], ["Fe", "2a", 0, 0, 0.2518], ["Fe", "2b", "1/3", "2/3", 0.5978], ["Pt", "2b", "1/3", "2/3", 0.4081], ["O", "6c", 0.1655, 0.8345, 0.3262], ["O", "6c", 0.1719, 0.8281, 0.6647], ["O", "6c", 0.483, 0.517, 0.5021]], "relaxed_in": "r²SCAN+U (U = 2.5 eV on Fe)", "starting_structure": "a guess, made by putting other elements into another crystal's structure, and relaxing or resizing it with learned potentials"}, "values": {"refractive_index_at_long_wavelengths": 3.08, "electronic_permittivity": 9.48, "refractive_index_at_589_nm": 2.45, "refractive_index_at_589_nm_by_polarisation": {"across c": 2.45, "along c": 2.48}, "birefringence_at_long_wavelengths": 0.213, "birefringence_at_589_nm": 0.039, "abbe_number": null, "onset_of_direct_absorption_at_1_per_μm_eV": 0.95, "onset_above_band_gap_eV": 0.0, "onset_of_direct_absorption_at_10_per_μm_eV": 0.99, "direct_absorption_at_589_nm_per_μm": 13, "efficiency_of_an_ideal_solar_cell_0.5_μm_thick_by_direct_absorption_percent": 31.1}, "ground_state": {"method": "r²SCAN+U", "program": "dft", "energy_above_hull_meV_per_atom": 0, "magnetic_order": "antiferromagnetic"}, "notes_on_the_results": {"notes": ["Spin–orbit coupling takes much of r²SCAN+U's gap, so this spectrum, which lacks it, may be far from the real one.", "Every transition is moved up by 0.73 eV, which makes the least direct gap 0.95 eV, as in HSE06. That is also its band gap.", "The transition across r²SCAN+U's least direct gap, at L, is weak: its Kane energy 2|p|²/m is 0.05 eV, as a mean over polarisations (0.06 across c and 0.03 along c). That is summed over the 2 transitions within about 0.03 eV of the lowest. No transition at that point up to 3.0 eV higher has a mean Kane energy of 1 eV. But absorption is strong just above that gap, so the transition across the least direct gap doesn't describe the edge.", "Up to 8 eV, the mean ε₂, smoothed by 0.1 eV, has 5 peaks, of which the lowest in energy and the most prominent are 7.3 at 1.1 eV, 5.8 at 1.7 eV, 9.2 at 2.7 eV and 4.8 at 4.1 eV.", "Light of 589 nm lies above the direct gap, so the index there is the real part of a complex one, which we haven't tested and which can change fast with the wavelength. The mean index rises by 0.8046 from 656 to 486 nm, for an Abbe number of 1.8, which doesn't count, since the crystal absorbs at or near those wavelengths.", "Sunlight (AM1.5G) offers 51.0 mA/cm² above the band gap of 0.95 eV, of which a film 500 nm thick on a mirror, with no reflection at its front, absorbs 51.0. With only the radiative loss of a perfect absorber with that gap, a film's efficiency would be 31.1%. That is as uncertain as the absorption near the edge.", "The shift exceeds the gap that it corrects, so the strength of the absorption near the edge is uncertain. Where that absorption is strong, the index is uncertain too, even at long wavelengths. In a magnet one shift for all transitions is crude, and those within an ion's own shell, which colour many such crystals, are missing. If p, d or f levels of Pt form a band edge, spin–orbit coupling mixes them, which can brighten a weak or forbidden transition, though not one that parity forbids.", "HSE06 can hold up moments and open a false gap in a compound of a 4d or 5d metal that is really a metal, as many ruthenates and molybdates are."]}, "run_times": {"this_property": ["HSE06 single point with band energies, 2 runs (30 atoms, 32 k-points, spin-polarised): 3.2 min (bands at 3 k-points) and 3.5 min (bands at 5 k-points) on 16 vCPUs (AMD EPYC).", "PBEsol+U single point (30 atoms, 9 k-points, spin-polarised): 16 s on 4 vCPUs (AMD EPYC).", "HSE06 single point (30 atoms, 32 k-points, spin-polarised): 1.8 min on 16 vCPUs (AMD EPYC).", "r²SCAN+U single point with independent-particle optics (30 atoms, 147 k-points, 281 bands, k·p interpolation between the k-points, spin-polarised): 2.3 min on 16 vCPUs (AMD EPYC).", "r²SCAN+U single point with independent-particle optics (30 atoms, 147 k-points, 1 k-point for the optics, 95 empty bands, spin-polarised): 98 s on 16 vCPUs (AMD EPYC).", "Together these used 3.3 vCPU-hours."]}}